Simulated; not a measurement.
{"formula": "Zr4TaAl3", "space_group": "I4/mcm", "property": "magnetic ground state among collinear orders", "method": {"name": "r²SCAN", "program": "dft", "known_error": "On metals with no moment on V to Ni or in an f shell in our tests, it told rightly whether a magnet has a net moment or is an antiferromagnet in 4 of 7, gave moments to 7 of 18 that have no magnetic order, and made weak magnets' moments several times too large. Its competing phases and elements may have used any of our builds. Put on one zero, their energies agreed within 0.13 meV per atom in nine of ten, but about one magnetic run in fifty ended in another state."}, "notes": ["The moments are spins alone, and a site's is that within a sphere whose radius is about 0.4 of its atom's shortest bond.", "The values with spin–orbit coupling rest on a further run, with no atom moved and the spins started along c. All the others leave it out.", "r²SCAN can give a metal moments that are too large, or that the real one lacks, and can choose the wrong order."], "caution": "Some of these results are doubtful; see the notes after them.", "structure": {"cell": {"a": 10.903, "c": 5.36}, "sites": [["Zr", "16k", 0.0806, 0.2235, 0], ["Ta", "4b", 0, 0.5, 0.25], ["Al", "4a", 0, 0, 0.25], ["Al", "8h", 0.1577, 0.6577, 0]], "relaxed_in": "r²SCAN", "starting_structure": "a calculated one, made by putting other elements into a structure from the Materials Project or the Crystallography Open Database and relaxing it with the learned potential PET-OMat"}, "values": {"magnetic_order": "antiferromagnetic", "kind_of_order_is_decided_in_this_method": true, "net_moment_μB_per_formula_unit": 0.0, "site_moments_μB": {"Zr": [0.36, -0.36], "Ta": [0.08, -0.08]}, "with_spin_orbit": {"sizes_of_spin_moments_μB": {"Zr": 0.36}}, "without_it_on_the_same_k_points": {"sizes_of_spin_moments_μB": {"Zr": 0.36}}, "list_of_orders": [{"order": "the ground state's order (spins opposed in none of the Zr–Zr pairs at 3.21 Å, all at 3.46 Å and all at 3.65 Å)", "energy_meV_per_magnetic_atom": -11.2}, {"order": "parallel spins", "energy_meV_per_magnetic_atom": 0}, {"order": "spins opposed in all of the Zr–Zr pairs at 3.46 Å (0.3 μB on only half of the Zr)", "energy_meV_per_magnetic_atom": 8.3}, {"order": "spins opposed in all of the Zr–Zr pairs at 3.21 Å, all at 3.46 Å and none at 3.65 Å (0.2 μB on Zr)", "energy_meV_per_magnetic_atom": 8.5}]}, "ground_state": {"method": "r²SCAN", "program": "dft", "energy_above_hull_meV_per_atom": 37}, "notes_on_the_results": {"notes": ["By their coarse meshes of k-points, the list's energies can be several meV off.", "Spins are parallel out to 3.21 Å, and opposed in all of the Zr–Zr pairs at 3.47 Å and in all at 3.66 Å.", "This is the lowest state found from 32 collinear starts. The list's distances and energies, per Zr, are from rougher runs with fewer k-points, on the structure relaxed from parallel spins. With the two compared states relaxed and with the full k-points, this state lies 10.6 meV per Zr below parallel spins. The list leaves out further states, from +10.6 up."]}}